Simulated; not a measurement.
{"formula": "FeAlF5", "space_group": "Immm", "property": "lattice thermal conductivity", "of": {"temperature_K": 300}, "method": {"name": "harmonic phonons by finite displacements in r²SCAN+U", "program": "Our DFT code for the forces and phonopy 4.13 for the interpolation, with our own scripts for the force constants and sums", "known_error": "In our tests of r²SCAN, 11 of 136 crystals with a measured structure had an imaginary mode, and in 7 crystals whose lowest mode was at 20i to 73i cm⁻¹, VASP's lay within 9 cm⁻¹ of it."}, "notes": ["Its magnetic state has less symmetry than its space group, as has any distortion that comes with it, which can split modes, and where it makes two kinds of one named point, the softer is listed.", "Wavevectors q are in the reciprocal axes of the conventional cell.", "The remaining notes are on the crystal's structure and ground state.", "In our tests on five chlorides and bromides, the gap in r²SCAN with a U was up to 1.5 eV too narrow. We have tested no fluoride, whose gap may be several eV too narrow.", "r²SCAN+U can choose the wrong magnetic order, or give one to a crystal that really has none."], "caution": "Some of these results are doubtful; see the notes after them.", "structure": {"cell": {"a": 3.564, "b": 6.205, "c": 7.476}, "sites": [["Fe", "2a", 0, 0, 0], ["Al", "2c", 0.5, 0.5, 0], ["F", "2d", 0.5, 0, 0.5], ["F", "4h", 0, 0.2926, 0.5], ["F", "4i", 0, 0, 0.2605]], "relaxed_in": "r²SCAN+U (U = 2.5 eV on Fe)", "starting_structure": "a measured one from the Crystallography Open Database"}, "values": {"conductivity_W_per_m_K": null}, "ground_state": {"method": "r²SCAN+U", "program": "our DFT code", "energy_above_hull_meV_per_atom": 16, "magnetic_order": "antiferromagnetic"}, "notes_on_the_results": {"notes": ["No conductivity was calculated, since the Boltzmann equation needs every phonon to be real.", "There are imaginary modes at 2 of the 9 wavevectors that were calculated. The lowest calculated mode is 39i cm⁻¹ at q = (1/2, 1/2, 0). It has 100% of its kinetic energy on F. F moves furthest. So the crystal would distort at 0 K, unless zero-point motion prevents it. Heat can make such a structure stable, which harmonic phonons can't show."]}, "run_times": {"this_property": ["Our DFT code, r²SCAN+U single point (14 atoms, 72 k-points, spin-polarised): 18 s on 4 vCPUs (AMD EPYC).", "Our DFT code, r²SCAN+U single point, 95 runs (spin-polarised): from 7 s (14 atoms, 72 k-points) to 42 s (28 atoms, 36 k-points) on 16 vCPUs, summing to 30 min.", "Our DFT code, PBEsol+U single point, 4 runs (14 atoms, spin-polarised): from 5 s (32 k-points, light settings) to 7 s (63 k-points) on 4 vCPUs (AMD EPYC), summing to 24 s.", "Our DFT code, PBEsol+U single point (14 atoms, 243 k-points, spin-polarised): 8 s on 16 vCPUs (AMD EPYC).", "Our DFT code, PBEsol+U search for the lowest filling of the orbitals, 2 runs (14 atoms, 18 k-points, spin-polarised, light settings): 3 to 10 s each on 4 vCPUs (AMD EPYC).", "Our DFT code, PBEsol+U relaxation (14 atoms, 63 k-points, spin-polarised, 6 steps): 8 s on 16 vCPUs (AMD EPYC).", "Our DFT code, PBEsol+U single point with band energies, 2 runs (14 atoms, 243 k-points, spin-polarised): 9 s (bands at 31 k-points) and 14 s (bands at 107 k-points) on 16 vCPUs (AMD EPYC).", "Our DFT code, PBEsol+U DFPT permittivity and Born charges with their ground state (14 atoms, 60 k-points, spin-polarised): 64 s on 16 vCPUs (AMD EPYC).", "phonopy, phonon spectrum and thermal properties from given force constants (7 atoms): 3 s on 4 vCPUs (Intel Xeon).", "phonopy, phonon density of states from given force constants (7 atoms): 2 s on 4 vCPUs (Intel Xeon).", "Together these used 8.6 vCPU-hours."]}}